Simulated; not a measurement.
{"film": "amorphous In–Ta oxide (In:Ta = 5:1)", "defect": "an oxygen vacancy", "series": "Oxygen vacancies in amorphous In–Ta oxide (In:Ta = 5:1), from site to site", "method": "Plane-wave PAW DFT in our DFT code, at the one k-point (¼, ¼, ¼) and at the film's own fixed lattice. r²SCAN found the structures, with the middle of a smooth cutoff at 330 eV in the searches and then at 540 eV. HSE06, DD-PBE0 and HISS are single points at those structures, at 510 eV. DD-PBE0 has 1/ε∞ = 0.243 of exact exchange, by the film's calculated ε∞, and HISS is a double range-separated hybrid. An even number of electrons was relaxed without spin, and then tested for a lower magnetic state in r²SCAN, but in the hybrids' single points only at saddles with a narrow gap, and where Ta has about a fifth or more of r²SCAN's highest filled level. \"HSE06, relaxed\" is no single point, but has each structure converged again in HSE06. At each charge DFT relaxed starting structures about the site, and for a full shell that stayed there a learned potential proposed more. The lowest form at the site was taken, which needn't be the lowest in the cell. Where hops were searched, it then settled, step by step, into any lower minimum that it reaches with its electrons kept, either over less than 0.2 eV or, if that minimum is no hop away, by a way no higher than its lowest hop. Values are for the settled form unless they say otherwise. No search was made for single electrons on one or two Ta ions, which r²SCAN may not hold. A vacancy lies at that O site of the perfect film which is left over when all O are matched to those by the least movement, so it can move while trapped electrons stay on some of the same metals. An ionised one often settles at another site, and its main level then includes that move. Annealing, which wasn't done, would let an ionised one find lower sites and the glass close up further about it, and so raise its levels. Where no other start held two electrons, some moved metals or an O by 1 to 3 Å to make room for them, and how fast such a form arises is unknown. A formation energy has the Fermi level at the conduction edge, counts O from ½O₂ and H from ½H₂ at rest, and has Kumagai and Oba's correction for a charge's images. A level (q/q′) is the Fermi level at which those charges tie. Levels are counted from the same method's conduction edge in the perfect cell, with its atoms at rest, so a negative one is in the gap and a positive one in the band. That edge is at Γ, from a 2×2×2 mesh. Electrons that spread over more than a quarter of the atoms are the band's, and give no value. Atoms' shares and charges, lengths and harmonic wavenumbers are r²SCAN's. A free energy adds the ideal gas and three modes for each atom that comes or goes, and no other change in the film's vibrations or edges. To see whether the glass itself had relaxed, each full shell's form was undone, with any missing O put back in the best of up to 25 holes. A form one hop away wasn't, and may include such a gain. It's the end of one of the lowest few hops, and others may end lower. A metal counts as bonded to O and to H within 2.65 and 2.45 Å for In and 2.6 and 2.3 Å for Ta. A bond to O is broken or made if it passes that by 0.15 Å on both sides. Coordinates are in Å from the O, the vacant site, the H or the middle of two H.", "film's_making": "The film is modelled by 6 cubic and periodic cells of 160 atoms, with no surface and no hydrogen of their own. They're fully oxidised (In at +3, Ta at +5), so no cation dopes them, and they have no carriers. A learned potential cooled each from a melt, at 30 K/ps from 1,900 to 700 K, at no pressure. Its cations began mixed at random, and cells so small can't show whether they would separate. r²SCAN relaxed the cells to zero pressure, though a cube keeps a shear stress, mostly of 1 to 2 GPa, and aged them: it put a vacancy (neutral, and +2) or a proton at each O, or a hydride beside each metal atom, relaxed, undid that and relaxed again, and kept forms that were over 0.04 eV lower with no O–O or metal–metal bond. A wider search can still find lower ones. A sputtered or ALD film isn't made so, and its structure may differ.", "known_errors": "A random sample of defects was repeated, across some tens of amorphous oxides of In or Sn with various other cations. At the same structures, 34 r²SCAN levels differed in VASP by 0.03 eV, and 70 formation energies by 0.05 (root mean squares; 2 and 4% of the gap). From each method's conduction edge, 136 levels lay on average 0.53 eV higher in r²SCAN than in the RPA with G₀W₀'s edge, and 0.38 higher in HSE06 (20 and 14% of G₀W₀'s gap). DD-PBE0's and HISS's differed from the RPA's by 2 and 4% of it (root mean squares), though their gaps are 19 and 23% wider. None of those was a one-electron level, or that of a hydroxyl's own search. The following tests are of the same methods in amorphous In–Ga–Zn oxides, and not in this film. At 34 sites r²SCAN's search was repeated with twice the effort and another seed. Of their 60 forms, 49 kept their energy within 0.05 eV. Seven came out lower, by up to 0.4 eV (about 30% of r²SCAN's gap), and four higher, by up to 0.75. Forms in five compositions were relaxed again in cells eight times as large, in r²SCAN at the lower cutoff and with no new search. Some bare vacancies then gave their electrons to the band, and fell by 0.4 to 1.5 eV (30% of r²SCAN's gap or more), so the small cell can hold forms that a film wouldn't. They were all three neutral ones whose filled level lay within 0.3 eV of the conduction edge, three of 13 from there to 0.7, and seven of nine at +1 within 0.6, but none of 13 deeper forms. With electrons kept at the defect, 39 levels moved by 0.05 eV (root mean square; 4% of that gap), and 81 formation energies by 0.06, but 20 others, in which more than five atoms move over 0.5 Å, by 0.18 (15%). Where the ionised vacancy barely stays at its site, how far it settles depends on the search. ", "lab_check": "Nothing that this method gives for defects in this film has been checked against measurements. Against six measured amorphous oxides with Sn or Mg, HSE06's gaps were on average 31% too narrow, and HISS's and DD-PBE0's 12 and 15% off (root mean squares). What follows is of the same method in oxides of In, Ga and Zn alone. We found no measured thermodynamic level or formation energy of this defect in an amorphous film, so those and their trends with composition are unchecked. In crystalline ZnO, each method makes the vacancy deep, with no stable +1 charge, as is observed. Its filled level's depth there was 32% (1.0 eV) less than its absorption peak's energy in HSE06, which misses our bar of 0.8 eV, and 9 to 11% less in DD-PBE0 and HISS. With no bar set, 53 neutral vacancies' filled levels in amorphous InGaZnO₄ were compared with the mean optical depths of states in two sorts of transistor, which were put down to vacancies only by comparison with DFT. On average HSE06's were 17 and 31% too shallow, DD-PBE0's 36 and 13% too deep, and HISS's within 15%. HSE06's gap of amorphous InGaZnO₄ is 21% under measured ones, and DD-PBE0's and HISS's are 8 to 9% over.", "cell": {"atoms": "In50 Ta10 O100", "side_Å": 12.8, "film's_density_g/cm³": 7.25}, "site": "cell 2, site 78 (In3), an O that was chosen at random, apart from its cell's others", "that_O_in_the_perfect_film": {"its_metals_(and_how_many_O_each_has)": "In at 2.07 Å (5 O), In at 2.07 Å (5 O), In at 2.07 Å (6 O)", "Bader_charge_e": -1.26, "electron's_potential_energy_over_the_mean_at_O_eV": 0.47, "atoms_within_3.5_Å_xyz": "O 0.00 0.00 0.00; In -0.50 -0.12 2.00; In -1.63 0.01 -1.28; In 1.12 1.63 -0.61; O -0.97 2.12 -1.27; O 1.31 -1.82 -1.46; O 1.43 -1.05 2.10; O -1.94 -1.52 1.46; O 0.50 2.62 1.27; In 2.62 -1.53 0.48; O -1.76 -2.23 -1.44; O 3.13 0.67 -0.15; O -1.78 1.64 2.14; O 1.78 1.00 -2.64; O -1.09 -0.19 -3.24"}, "cell's_gap_eV": {"r²SCAN": 1.68, "HSE06": 2.7, "DD-PBE0": 3.35, "HISS": 3.69, "HSE06, relaxed": 2.76}, "calculated_static_permittivity_in_the_correction": 18.8, "charges": [{"charge": "+2", "starting_structures": "28, of which 1 went to another place or bonding", "film's_change": {"furthest_move": "O by 0.67 Å", "move_over_0.5_Å": "4 O", "bonds_broken": "4 In–O", "bonds_made": "3 In–O"}, "atoms_within_3.5_Å_xyz": "O -0.84 1.66 -0.95; In 1.28 1.65 -0.55; In -1.88 -0.08 -1.46; O 1.18 -1.64 -1.33; O 1.15 -1.08 1.97; In -0.78 -0.27 2.40; O -1.98 -1.51 1.24; O 0.65 2.45 1.32; In 2.61 -1.51 0.51; O 3.10 0.60 -0.12; O -1.80 -2.23 -1.44; O -1.73 1.63 2.16; O 1.78 0.99 -2.59; Ta 0.01 -3.08 -1.55; O -1.07 -0.24 -3.30; In -1.90 2.89 0.51", "formation_energy_eV": {"r²SCAN": 3.24, "HSE06": 3.42, "DD-PBE0": 4.02, "HISS": 4.63, "HSE06, relaxed": 3.43}, "of_which_the_images'_correction_in_r²SCAN_eV": 0.23, "a_lower_form_one_hop_away": {"hop": "the vacancy moves", "barrier_in_r²SCAN_eV": 0.96, "formation_energy_eV": {"r²SCAN": 3.22, "HSE06": 3.34, "DD-PBE0": 3.94, "HISS": 4.49, "HSE06, relaxed": 3.37}}}, {"charge": "+1", "starting_structures": "4, of which 3 gave electrons to the conduction band", "trapped_electrons": {"of_the_highest_filled_level": "In with 4 O has 28% (and gains 0.43 e), In with 5 O has 14% (and gains 0.20 e)", "closest_of_those_metals": "In–In at 3.20 Å, against 3.54 in the perfect film"}, "film's_change": {"furthest_move": "In by 2.27 Å", "move_over_0.5_Å": "2 In and 2 O", "bonds_broken": "4 In–O", "bonds_made": "6 In–O"}, "trapped_electrons'_Kohn–Sham_level_eV": {"r²SCAN": -1.17, "HSE06": -1.72, "DD-PBE0": -2.35, "HISS": -2.33, "HSE06, relaxed": -1.71}, "formation_energy_eV": {"r²SCAN": 3.57, "HSE06": 3.58, "DD-PBE0": 3.89, "HISS": 4.43, "HSE06, relaxed": 3.58}, "of_which_the_images'_correction_in_r²SCAN_eV": 0.09}, {"charge": "0", "starting_structures": "32, of which 2 gave electrons to the conduction band", "trapped_electrons": {"of_the_highest_filled_level": "In with 4 O has 25% (and gains 0.69 e), In with 4 O has 16% (and gains 0.42 e)", "closest_of_those_metals": "In–In at 2.83 Å, against 3.54 in the perfect film"}, "film's_change": {"furthest_move": "In by 2.27 Å", "move_over_0.5_Å": "2 In and 2 O", "bonds_broken": "5 In–O", "bonds_made": "7 In–O"}, "atoms_within_3.5_Å_xyz": "In 0.09 0.40 -1.18; In -0.41 0.02 1.58; O 1.23 -1.71 -1.35; O 1.38 -1.10 1.98; O -1.26 2.09 -1.38; O -1.87 -1.48 1.79; O 0.21 2.82 1.33; O -1.72 -2.26 -1.40; In 2.74 -1.61 0.55; O -1.84 1.57 2.15; O 1.69 0.88 -2.62; O -0.98 0.00 -3.17; O 3.31 0.33 -0.21; Ta -0.04 -3.16 -1.46", "trapped_electrons'_Kohn–Sham_level_eV": {"r²SCAN": -1.15, "HSE06": -1.72, "DD-PBE0": -2.35, "HISS": -2.25, "HSE06, relaxed": -1.86}, "formation_energy_eV": {"r²SCAN": 2.82, "HSE06": 2.54, "DD-PBE0": 2.55, "HISS": 2.96, "HSE06, relaxed": 2.5}}], "level_(+2/0)_from_the_conduction_edge_eV": {"r²SCAN": -0.21, "HSE06": -0.44, "DD-PBE0": -0.74, "HISS": -0.83, "HSE06, relaxed": -0.47}, "that_level_with_the_lower_forms_one_hop_away_eV": {"r²SCAN": -0.2, "HSE06": -0.4, "DD-PBE0": -0.7, "HISS": -0.77, "HSE06, relaxed": -0.44}, "stable_charge_at_the_conduction_edge,_before_any_hop": {"r²SCAN": "0", "HSE06": "0", "DD-PBE0": "0", "HISS": "0", "HSE06, relaxed": "0"}, "those_methods_agree_on_it": true, "levels_with_every_charge_at_the_chosen_site_eV": {"(+2/+1)": {"r²SCAN": 0.33, "HSE06": 0.16, "DD-PBE0": -0.13, "HISS": -0.19, "HSE06, relaxed": 0.15}, "(+1/0)": {"r²SCAN": -0.75, "HSE06": -1.04, "DD-PBE0": -1.34, "HISS": -1.48, "HSE06, relaxed": -1.08}}, "correlation_energy_U_there,_the_second_electron's_level_less_the_first's_eV": {"r²SCAN": -1.08, "HSE06": -1.2, "DD-PBE0": -1.22, "HISS": -1.29, "HSE06, relaxed": -1.23}, "notes": ["At charge 0, the film doesn't go back once the defect is undone, but in r²SCAN stays 0.06 eV over where it began."], "note_on_the_runs": "A run of rough relaxations has up to four, with the time of all and the steps of the longest.", "run_times": ["rough r²SCAN relaxations of a search, in our DFT code, 36 runs (159 to 160 atoms): 75 to 2,179 s each on 4 vCPUs (AMD EPYC, Intel Xeon).", "relaxations with a learned potential, and not DFT, 2 runs (159 atoms): 5 to 8 s each on one shared H100.", "r²SCAN relaxation and single point, in our DFT code, 5 runs (159 to 160 atoms): 248 to 462 s each on 8 vCPUs (AMD EPYC).", "single points in HSE06, DD-PBE0, HISS, with the search for lower states, in our DFT code, 4 runs (159 to 160 atoms): 1,083 to 6,051 s each on 16 vCPUs (AMD EPYC, Intel Xeon).", "HSE06 relaxation and single point, in our DFT code, 4 runs (159 to 160 atoms): 577 to 1,907 s each on 16 vCPUs (AMD EPYC, Intel Xeon).", "the molecule O₂ in each method, in our DFT code (2 atoms): 53 s on one H200.", "r²SCAN force constants by finite differences, in our DFT code (160 atoms): 746 s on 8 vCPUs (Intel Xeon).", "single points in r²SCAN, HSE06, DD-PBE0, HISS, with the search for lower states, in our DFT code (160 atoms): 4,972 s on 32 vCPUs (Intel Xeon).", "single points in HSE06, with the search for lower states, in our DFT code (160 atoms): 41 s on one H100."]}